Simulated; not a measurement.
{"material": "CoGa₃ on O-terminated diamond(110)", "family": "contacts to diamond", "design": {"semiconductor": "diamond", "face": "(110)", "contact": "CoGa3", "termination": "O"}, "name": "CoGa₃ on O-terminated diamond(110)", "semiconductor": "diamond", "semiconductor_face": "(110)", "contact": "CoGa3", "contact_structure": "relaxed from COD 1536084", "contact_space_group": "P4_2/mnm", "spin": "none, so any magnetic order is left out", "terminating_element": "O", "segregated_element": null, "method": "Periodic cells of alternating semiconductor and contact, each with two interfaces and its own orientation of the contact, which takes the strain. The learned potential PET-MAD chose each cell's endings and arrangement. Our DFT code then relaxed all but the semiconductor's middle in r²SCAN (PAW, 480 eV). A barrier joins r²SCAN's Fermi level to the bulk's HSE06 band edges through the electrostatic potential in that middle, with spin–orbit coupling in the valence edge. It and the interface energy are means of the cell's two interfaces. The interface energy is against the bulk semiconductor and the strained contact, whose strain energy is the learned potential's, at the chemical potentials given, which are in the middle of any range that is left free, and against the pure element for any added atoms. That with no reservoir has each cell at the potentials that favour it least, of those that the two crystals allow. A relaxation has settled once its forces are under 0.12 eV/Å and the next step promises under 0.03 eV, or once they are under 0.35 eV/Å and two steps have gained under 0.03 eV.", "check_against_measurements": {"summary": "This method failed its comparison with measurements on such contacts. Against published hole barriers of 38 contacts on bare or terminated diamond, it was 0.62 eV off (root mean square), and 0.31 eV too high on average. The difference between two contacts or terminations was 0.66 eV off, which ties with the 0.67 eV of predicting none. Compounds and interface energies are unchecked. That comparison came before terminated faces were made to keep their order, and a rerun of most of those cases was no better. The calculated gap is 5.30 eV, against a measured 5.47 (as quoted by Baumann and Nemanich, Journal of Applied Physics 83, 2072, 1998). So these values are this method's, and aren't known to be a real contact's.", "properties": {}}, "notes": ["the interface energy includes the added atoms' binding, against their own gas or crystal, so it can be negative", "every interface is clean and at 0 K; the search lets the outer 3 to 4 Å of each crystal mix, which for a reactive metal can take up most or all of the contact, as that may be only 11 Å thick", "the search is short and can miss the lowest arrangement, and the barriers have no image lowering or band bending", "the k-mesh is shifted to leave out the zone's centre, so states at a band's very edge aren't sampled; a negative barrier means that the Fermi level lies in the band, and its size is rough", "VASP supplied the band edges' small steps from the k-mesh to the true extrema, and the spin–orbit shift", "each face has one terminating atom for each of its outer atoms, and the search favoured arrangements that keep that layer on it under the contact"], "electron_barrier_eV": 3.48, "hole_barrier_eV": 1.82, "hse06_band_gap_eV": 5.3, "interface_energy_J_per_m2": 0.14, "interface_energy_with_no_reservoir_J_per_m2": 0.18, "values_are": "means over the cells", "cells_without_a_result": 0, "barrier_standard_error_eV": 0.37, "barrier_standard_error_is": "from the 0.52 eV by which such a contact's cells usually scatter", "chemical_potentials_against_the_elements_eV": {"C": 0.0, "Co": -0.39, "Ga": -0.13}, "cells": [{"contact_face": "(110)", "contact_strains_percent": [-0.2, -3.7], "area_angstrom2": 53.8, "formula": "C180Co12Ga40O24", "electron_barrier_eV": 3.8, "hole_barrier_eV": 1.5, "interface_energy_J_per_m2": -0.06, "rough_electron_barriers_at_the_semiconductors_upper_and_lower_faces_from_the_field_in_its_middle_eV": [3.43, 4.17], "k_mesh": [4, 4, 1], "largest_force_eV_per_angstrom": 0.332, "relaxation_settled": true, "thickest_mixed_layer_angstrom": 0.0, "contact_atoms": 52, "contact_atoms_over_3.6_angstrom_from_the_semiconductors": 44, "structure_from_the_learned_potential": {"lattice_angstrom": [[5.035, 3.561, 0.0], [-5.035, 7.121, 0.0], [2.577, 1.455, 37.244]], "species": ["Ga", "Co", "Ga", "Ga", "Ga", "Co", "Co", "Ga", "Ga", "O", "Ga", "Ga", "Ga", "Ga", "O", "O", "O", "O", "O", "O", "O", "O", "O", "O", "O", "C", "C", "C", "C", "C", "C", "C", "C", "C", "C", "C", "C", "C", "C", "C", "C", "C", "C", "C", "C", "C", "C", "C", "C", "C", "C", "C", "C", "C", "C", "C", "C", "C", "C", "C", "C", "C", "C", "C", "C", "C", "C", "C", "C", "C", "C", "C", "C", "C", "C", "C", "C", "C", "C", "C", "C", "C", "C", "C", "C", "C", "C", "C", "C", "C", "C", "C", "C", "C", "C", "C", "C", "C", "C", "C", "C", "C", "C", "C", "C", "C", "C", "C", "C", "C", "C", "C", "C", "C", "C", "C", "C", "C", "C", "C", "C", "C", "C", "C", "C", "C", "C", "C", "C", "C", "C", "C", "C", "C", "C", "C", "C", "C", "C", "C", "C", "C", "C", "C", "C", "C", "C", "C", "C", "C", "C", "C", "C", "C", "C", "C", "C", "C", "C", "C", "C", "C", "C", "C", "C", "C", "C", "C", "C", "C", "C", "C", "C", "C", "C", "C", "C", "C", "C", "C", "C", "C", "C", "C", "C", "C", "C", "C", "C", "C", "C", "C", "C", "C", "C", "C", "C", "C", "C", "C", "C", "C", "C", "C", "C", "O", "O", "O", "O", "O", "O", "O", "O", "O", "O", "O", "O", "Ga", "Ga", "Ga", "Ga", "Co", "Ga", "Ga", "Co", "Ga", "Ga", "Co", "Ga", "Ga", "Ga", "Ga", "Co", "Ga", "Ga", "Ga", "Ga", "Co", "Ga", "Ga", "Ga", "Ga", "Ga", "Co", "Co", "Ga", "Ga", "Ga", "Co", "Ga", "Ga", "Ga", "Ga", "Co", "Ga", "Ga"], "cartesian_positions_angstrom": [[-0.064, 1.32, -14.914], [-0.18, 9.695, -14.967], [2.582, 3.058, -14.829], [-1.454, 3.832, -14.58], [1.037, 5.384, -14.462], [1.306, 7.636, -14.501], [0.555, 3.386, -13.598], [-3.008, 6.261, -13.695], [-1.025, 7.867, -13.626], [-0.366, 1.669, -13.092], [0.573, 0.377, -12.13], [2.224, 2.815, -12.173], [1.38, 7.278, -12.034], [-0.277, 4.583, -11.862], [2.481, 6.098, -11.097], [-0.014, 6.281, -11.039], [-0.008, 9.835, -10.962], [1.214, 1.711, -10.894], [-1.548, 4.527, -10.56], [-1.456, 8.079, -10.577], [2.84, 3.625, -10.495], [-2.486, 6.996, -10.526], [3.998, 4.512, -10.452], [1.262, 8.045, -10.422], [0.657, 3.947, -10.204], [2.43, 5.976, -9.739], [0.003, 9.676, -9.562], [-0.032, 6.082, -9.57], [1.3, 1.944, -9.495], [-1.257, 1.839, -9.423], [-1.319, 5.279, -9.449], [-3.761, 5.308, -9.425], [-1.29, 8.865, -9.377], [1.134, 5.158, -9.363], [-2.489, 6.226, -9.358], [2.613, 2.723, -9.326], [0.106, 2.836, -9.343], [0.006, 7.105, -8.258], [-5.032, 7.152, -8.286], [-3.761, 8.021, -8.26], [2.482, 7.101, -8.227], [1.262, 7.992, -8.179], [-1.251, 7.981, -8.171], [-1.294, 4.42, -8.173], [3.8, 4.502, -8.162], [-2.516, 7.122, -8.163], [2.544, 3.596, -8.119], [1.246, 4.44, -8.074], [-0.015, 3.571, -8.074], [-0.011, 6.216, -6.953], [0.003, 9.796, -6.97], [2.51, 6.228, -6.945], [1.259, 1.787, -6.944], [-1.247, 8.896, -6.925], [-1.282, 5.333, -6.922], [1.248, 8.891, -6.924], [-2.534, 6.228, -6.912], [2.532, 2.669, -6.9], [-1.253, 1.79, -6.901], [1.259, 5.35, -6.887], [-0.003, 2.67, -6.876], [-0.009, 7.121, -5.68], [0.003, 10.688, -5.691], [-1.257, 8.01, -5.668], [-3.774, 8.012, -5.678], [2.508, 7.123, -5.674], [1.248, 8.011, -5.664], [-2.522, 7.121, -5.663], [-1.272, 4.45, -5.655], [2.522, 3.56, -5.644], [3.778, 4.451, -5.659], [1.257, 4.453, -5.638], [-0.004, 3.564, -5.634], [-0.006, 6.231, -4.411], [0.002, 9.794, -4.418], [1.259, 1.78, -4.404], [-1.257, 8.899, -4.409], [-1.266, 5.344, -4.401], [1.258, 8.902, -4.405], [1.256, 5.343, -4.395], [2.516, 6.232, -4.405], [-1.26, 1.778, -4.401], [-2.521, 6.236, -4.403], [2.518, 2.667, -4.398], [-0.001, 2.669, -4.395], [-2.518, 7.121, -3.147], [1.259, 8.011, -3.147], [2.518, 3.561, -3.147], [-3.777, 8.011, -3.147], [0.0, 3.561, -3.147], [3.777, 4.451, -3.147], [0.0, 7.121, -3.147], [-1.259, 4.451, -3.147], [0.0, 0.0, -3.147], [-1.259, 8.011, -3.147], [-2.518, 3.561, -3.147], [1.259, 4.451, -3.147], [-1.259, 8.902, -1.888], [-2.518, 6.231, -1.888], [3.777, 5.341, -1.888], [2.518, 2.67, -1.888], [1.259, 5.341, -1.888], [0.0, 2.67, -1.888], [-3.777, 5.341, -1.888], [0.0, 6.231, -1.888], [1.259, 1.78, -1.888], [0.0, 9.792, -1.888], [-1.259, 5.341, -1.888], [2.518, 6.231, -1.888], [0.0, 0.0, -0.629], [-1.259, 8.011, -0.629], [0.0, 3.561, -0.629], [3.777, 4.451, -0.629], [-2.518, 3.561, -0.629], [1.259, 4.451, -0.629], [-2.518, 7.121, -0.629], [1.259, 8.011, -0.629], [2.518, 3.561, -0.629], [1.259, 0.89, -0.629], [0.0, 7.121, -0.629], [-1.259, 4.451, -0.629], [1.259, 1.78, 0.629], [0.0, 9.792, 0.629], [1.259, 5.341, 0.629], [0.0, 2.67, 0.629], [-1.259, 5.341, 0.629], [2.518, 6.231, 0.629], [-1.259, 8.902, 0.629], [-2.518, 6.231, 0.629], [-1.259, 1.78, 0.629], [2.518, 2.67, 0.629], [-3.777, 5.341, 0.629], [0.0, 6.231, 0.629], [2.518, 3.561, 1.888], [1.259, 0.89, 1.888], [-2.518, 3.561, 1.888], [1.259, 4.451, 1.888], [0.0, 7.121, 1.888], [-1.259, 4.451, 1.888], [0.0, 0.0, 1.888], [-1.259, 8.011, 1.888], [0.0, 3.561, 1.888], [3.777, 4.451, 1.888], [-2.518, 7.121, 1.888], [1.259, 8.011, 1.888], [-1.259, 1.78, 3.147], [2.518, 2.67, 3.147], [-1.259, 5.341, 3.147], [2.518, 6.231, 3.147], [-3.777, 5.341, 3.147], [0.0, 6.231, 3.147], [1.259, 1.78, 3.147], [0.0, 9.792, 3.147], [1.259, 5.341, 3.147], [0.0, 2.67, 3.147], [-1.259, 8.902, 3.147], [-2.518, 6.231, 3.147], [1.264, 8.02, 4.388], [-1.265, 4.456, 4.396], [-2.511, 3.562, 4.396], [-0.003, 3.563, 4.4], [-1.257, 8.017, 4.396], [1.259, 0.899, 4.421], [1.267, 4.444, 4.394], [-2.519, 7.137, 4.414], [-0.003, 0.01, 4.423], [0.006, 7.135, 4.378], [2.52, 3.559, 4.419], [3.776, 4.45, 4.425], [1.252, 8.913, 5.645], [2.52, 6.223, 5.641], [-1.267, 5.347, 5.641], [1.268, 5.331, 5.628], [0.002, 2.666, 5.661], [1.262, 1.78, 5.688], [-2.526, 6.231, 5.68], [-0.009, 9.802, 5.699], [0.001, 6.228, 5.598], [-1.267, 8.901, 5.66], [-1.254, 1.778, 5.7], [2.526, 2.671, 5.694], [1.247, 8.008, 6.851], [-1.263, 4.464, 6.89], [1.262, 4.439, 6.878], [-1.268, 7.981, 6.873], [0.006, 3.589, 6.894], [2.496, 7.154, 6.866], [-3.769, 7.989, 6.95], [-0.012, 7.126, 6.847], [-2.532, 7.11, 6.983], [2.545, 3.577, 7.002], [-5.025, 7.123, 7.028], [3.794, 4.464, 7.025], [1.185, 5.385, 8.049], [-1.223, 8.793, 8.124], [1.271, 8.796, 8.122], [2.437, 6.271, 8.083], [0.087, 2.762, 8.119], [1.263, 1.796, 8.152], [-1.233, 5.383, 8.198], [2.584, 2.581, 8.24], [0.021, 9.659, 8.288], [-0.036, 6.169, 7.921], [-2.544, 6.116, 8.322], [-1.262, 1.987, 8.276], [-1.219, 7.942, 9.163], [-1.096, 4.652, 9.303], [1.198, 4.643, 9.258], [1.083, 7.861, 9.202], [2.153, 6.93, 9.325], [1.044, 1.186, 9.326], [0.497, 3.356, 9.374], [0.069, 9.926, 9.629], [2.652, 2.93, 9.601], [3.664, 5.258, 9.592], [-2.624, 6.35, 9.784], [0.15, 6.419, 11.084], [-2.56, 8.186, 10.478], [3.995, 3.791, 10.629], [-1.392, 5.385, 10.919], [1.866, 5.633, 10.886], [3.087, 4.737, 12.527], [-3.439, 5.55, 12.504], [-0.355, 7.679, 12.383], [-2.591, 7.609, 13.366], [0.172, 0.858, 13.226], [2.675, 2.717, 13.292], [-1.234, 5.438, 13.587], [-1.474, 3.193, 13.364], [1.052, 4.961, 13.569], [-3.071, 5.794, 15.064], [-0.719, 7.347, 14.967], [3.139, 4.761, 14.988], [1.89, 6.558, 15.764], [-0.644, 4.665, 15.764], [4.392, 2.979, 15.726], [1.809, 1.331, 15.614], [0.6, 8.313, 16.627], [1.836, 3.855, 16.662], [-0.616, 2.092, 16.685], [0.152, 6.36, 18.023], [-3.951, 6.706, 17.933], [-1.373, 8.546, 17.95], [1.395, 1.878, 17.975], [-0.161, 4.082, 18.036], [-2.417, 4.542, 18.024], [-0.6, 2.13, 19.375], [1.828, 3.836, 19.352], [0.634, 8.319, 19.33], [4.412, 2.982, 20.192], [1.897, 1.118, 20.126], [1.902, 6.544, 20.242], [-0.572, 4.649, 20.426], [3.115, 4.733, 21.064], [-0.659, 7.344, 21.01], [-3.051, 5.61, 21.042]]}, "structure_relaxed_in_r2scan": {"lattice_angstrom": [[5.035, 3.561, 0.0], [-5.035, 7.121, 0.0], [2.628, 1.305, 37.245]], "species": ["Ga", "Co", "Ga", "Ga", "Ga", "Co", "Co", "Ga", "Ga", "O", "Ga", "Ga", "Ga", "Ga", "O", "O", "O", "O", "O", "O", "O", "O", "O", "O", "O", "C", "C", "C", "C", "C", "C", "C", "C", "C", "C", "C", "C", "C", "C", "C", "C", "C", "C", "C", "C", "C", "C", "C", "C", "C", "C", "C", "C", "C", "C", "C", "C", "C", "C", "C", "C", "C", "C", "C", "C", "C", "C", "C", "C", "C", "C", "C", "C", "C", "C", "C", "C", "C", "C", "C", "C", "C", "C", "C", "C", "C", "C", "C", "C", "C", "C", "C", "C", "C", "C", "C", "C", "C", "C", "C", "C", "C", "C", "C", "C", "C", "C", "C", "C", "C", "C", "C", "C", "C", "C", "C", "C", "C", "C", "C", "C", "C", "C", "C", "C", "C", "C", "C", "C", "C", "C", "C", "C", "C", "C", "C", "C", "C", "C", "C", "C", "C", "C", "C", "C", "C", "C", "C", "C", "C", "C", "C", "C", "C", "C", "C", "C", "C", "C", "C", "C", "C", "C", "C", "C", "C", "C", "C", "C", "C", "C", "C", "C", "C", "C", "C", "C", "C", "C", "C", "C", "C", "C", "C", "C", "C", "C", "C", "C", "C", "C", "C", "C", "C", "C", "C", "C", "C", "C", "C", "C", "C", "C", "C", "C", "O", "O", "O", "O", "O", "O", "O", "O", "O", "O", "O", "O", "Ga", "Ga", "Ga", "Ga", "Co", "Ga", "Ga", "Co", "Ga", "Ga", "Co", "Ga", "Ga", "Ga", "Ga", "Co", "Ga", "Ga", "Ga", "Ga", "Co", "Ga", "Ga", "Ga", "Ga", "Ga", "Co", "Co", "Ga", "Ga", "Ga", "Co", "Ga", "Ga", "Ga", "Ga", "Co", "Ga", "Ga"], "cartesian_positions_angstrom": [[0.003, 1.409, -15.064], [-0.262, 9.778, -14.948], [2.545, 3.043, -14.531], [-1.549, 4.036, -14.444], [1.02, 5.457, -14.563], [1.211, 7.723, -14.542], [0.494, 3.51, -13.614], [-3.269, 6.428, -13.546], [-1.14, 7.765, -13.8], [-0.551, 1.836, -13.36], [0.164, 0.695, -12.017], [1.866, 3.254, -11.862], [1.182, 7.332, -12.068], [-0.484, 4.635, -11.874], [2.236, 6.136, -11.128], [-0.107, 6.284, -11.003], [0.04, 10.064, -10.802], [1.362, 1.668, -10.894], [-1.612, 4.481, -10.471], [-1.366, 8.082, -10.514], [2.867, 3.505, -10.419], [-2.441, 6.983, -10.51], [4.128, 5.266, -10.925], [1.186, 8.122, -10.448], [0.627, 3.98, -10.225], [2.404, 6.006, -9.743], [-0.016, 9.735, -9.501], [-0.043, 6.073, -9.554], [1.305, 1.919, -9.493], [-1.154, 1.973, -9.657], [-1.331, 5.26, -9.394], [-3.78, 5.328, -9.405], [-1.29, 8.846, -9.35], [1.15, 5.162, -9.371], [-2.492, 6.239, -9.357], [2.596, 2.718, -9.356], [0.12, 2.854, -9.331], [-0.013, 7.098, -8.255], [-5.033, 7.145, -8.264], [-3.769, 8.018, -8.26], [2.469, 7.084, -8.227], [1.25, 7.984, -8.181], [-1.261, 7.975, -8.152], [-1.295, 4.406, -8.148], [3.82, 4.493, -8.244], [-2.524, 7.123, -8.154], [2.558, 3.598, -8.141], [1.26, 4.446, -8.079], [0.006, 3.575, -8.068], [-0.012, 6.22, -6.949], [0.001, 9.795, -6.952], [2.509, 6.22, -6.944], [1.266, 1.784, -6.947], [-1.246, 8.89, -6.919], [-1.281, 5.332, -6.92], [1.248, 8.891, -6.923], [-2.534, 6.226, -6.91], [2.541, 2.674, -6.914], [-1.251, 1.784, -6.945], [1.257, 5.349, -6.888], [0.002, 2.66, -6.886], [-0.008, 7.119, -5.675], [0.0, 10.687, -5.684], [-1.259, 8.01, -5.661], [-3.774, 8.009, -5.679], [2.513, 7.121, -5.67], [1.248, 8.007, -5.667], [-2.523, 7.117, -5.663], [-1.264, 4.453, -5.658], [2.521, 3.557, -5.656], [3.777, 4.45, -5.673], [1.258, 4.452, -5.642], [-0.001, 3.557, -5.644], [-0.001, 6.231, -4.41], [-0.001, 9.792, -4.415], [1.255, 1.778, -4.409], [-1.261, 8.902, -4.404], [-1.26, 5.344, -4.402], [1.256, 8.901, -4.408], [1.255, 5.341, -4.398], [2.514, 6.227, -4.407], [-1.261, 1.779, -4.408], [-2.52, 6.231, -4.404], [2.514, 2.67, -4.402], [-0.003, 2.669, -4.401], [-2.518, 7.121, -3.147], [1.259, 8.011, -3.147], [2.518, 3.561, -3.147], [-3.777, 8.011, -3.147], [0.0, 3.561, -3.147], [3.777, 4.451, -3.147], [0.0, 7.121, -3.147], [-1.259, 4.451, -3.147], [0.0, 0.0, -3.147], [-1.259, 8.011, -3.147], [-2.518, 3.561, -3.147], [1.259, 4.451, -3.147], [-1.259, 8.902, -1.888], [-2.518, 6.231, -1.888], [3.777, 5.341, -1.888], [2.518, 2.67, -1.888], [1.259, 5.341, -1.888], [0.0, 2.67, -1.888], [-3.777, 5.341, -1.888], [0.0, 6.231, -1.888], [1.259, 1.78, -1.888], [0.0, 9.792, -1.888], [-1.259, 5.341, -1.888], [2.518, 6.231, -1.888], [0.0, 0.0, -0.629], [-1.259, 8.011, -0.629], [0.0, 3.561, -0.629], [3.777, 4.451, -0.629], [-2.518, 3.561, -0.629], [1.259, 4.451, -0.629], [-2.518, 7.121, -0.629], [1.259, 8.011, -0.629], [2.518, 3.561, -0.629], [1.259, 0.89, -0.629], [0.0, 7.121, -0.629], [-1.259, 4.451, -0.629], [1.259, 1.78, 0.629], [0.0, 9.792, 0.629], [1.259, 5.341, 0.629], [0.0, 2.67, 0.629], [-1.259, 5.341, 0.629], [2.518, 6.231, 0.629], [-1.259, 8.902, 0.629], [-2.518, 6.231, 0.629], [-1.259, 1.78, 0.629], [2.518, 2.67, 0.629], [-3.777, 5.341, 0.629], [0.0, 6.231, 0.629], [2.518, 3.561, 1.888], [1.259, 0.89, 1.888], [-2.518, 3.561, 1.888], [1.259, 4.451, 1.888], [0.0, 7.121, 1.888], [-1.259, 4.451, 1.888], [0.0, 0.0, 1.888], [-1.259, 8.011, 1.888], [0.0, 3.561, 1.888], [3.777, 4.451, 1.888], [-2.518, 7.121, 1.888], [1.259, 8.011, 1.888], [-1.259, 1.78, 3.147], [2.518, 2.67, 3.147], [-1.259, 5.341, 3.147], [2.518, 6.231, 3.147], [-3.777, 5.341, 3.147], [0.0, 6.231, 3.147], [1.259, 1.78, 3.147], [0.0, 9.792, 3.147], [1.259, 5.341, 3.147], [0.0, 2.67, 3.147], [-1.259, 8.902, 3.147], [-2.518, 6.231, 3.147], [1.257, 8.01, 4.388], [-1.26, 4.449, 4.397], [-2.51, 3.557, 4.398], [0.003, 3.554, 4.41], [-1.267, 8.02, 4.399], [1.26, 0.894, 4.416], [1.266, 4.445, 4.398], [-2.521, 7.126, 4.42], [-0.002, 0.003, 4.431], [-0.007, 7.125, 4.384], [2.52, 3.557, 4.426], [3.779, 4.448, 4.426], [1.253, 8.904, 5.643], [2.532, 6.23, 5.65], [-1.265, 5.339, 5.651], [1.277, 5.341, 5.636], [0.009, 2.664, 5.68], [1.263, 1.765, 5.69], [-2.527, 6.22, 5.686], [-0.009, 9.789, 5.703], [-0.002, 6.215, 5.606], [-1.271, 8.897, 5.665], [-1.249, 1.778, 5.705], [2.519, 2.67, 5.706], [1.253, 8.003, 6.844], [-1.258, 4.465, 6.899], [1.275, 4.453, 6.879], [-1.279, 7.975, 6.874], [0.016, 3.607, 6.91], [2.504, 7.147, 6.88], [-3.778, 7.98, 6.956], [-0.013, 7.129, 6.842], [-2.544, 7.097, 6.986], [2.552, 3.572, 7.031], [-5.029, 7.108, 7.032], [3.795, 4.465, 7.034], [1.197, 5.385, 8.074], [-1.226, 8.788, 8.123], [1.256, 8.774, 8.124], [2.457, 6.273, 8.097], [0.099, 2.743, 8.132], [1.262, 1.767, 8.154], [-1.244, 5.386, 8.209], [2.578, 2.567, 8.265], [0.017, 9.638, 8.298], [-0.037, 6.194, 7.934], [-2.565, 6.102, 8.344], [-1.259, 1.966, 8.282], [-1.185, 7.9, 9.144], [-1.055, 4.69, 9.309], [1.241, 4.624, 9.249], [1.055, 7.786, 9.159], [2.201, 6.961, 9.338], [1.061, 1.112, 9.308], [0.476, 3.336, 9.389], [0.07, 9.874, 9.643], [2.669, 2.884, 9.634], [3.654, 5.234, 9.599], [-2.659, 6.314, 9.786], [0.192, 6.416, 11.052], [-2.541, 8.166, 10.475], [4.028, 3.78, 10.646], [-1.375, 5.394, 10.946], [1.897, 5.609, 10.926], [3.128, 4.724, 12.538], [-3.417, 5.553, 12.567], [-0.321, 7.654, 12.373], [-2.567, 7.615, 13.387], [0.218, 0.876, 13.12], [2.761, 2.711, 13.289], [-1.2, 5.43, 13.565], [-1.482, 3.214, 13.229], [1.121, 4.989, 13.592], [-2.976, 5.816, 15.118], [-0.66, 7.304, 14.952], [3.174, 4.75, 15.023], [1.955, 6.574, 15.73], [-0.6, 4.512, 15.697], [4.403, 2.945, 15.685], [1.787, 1.373, 15.585], [0.629, 8.305, 16.601], [1.864, 3.87, 16.687], [-0.609, 2.041, 16.741], [0.152, 6.348, 17.967], [-3.917, 6.698, 17.888], [-1.346, 8.546, 17.967], [1.433, 1.856, 17.982], [-0.131, 4.078, 18.044], [-2.379, 4.529, 18.026], [-0.565, 2.148, 19.407], [1.882, 3.794, 19.368], [0.655, 8.295, 19.314], [4.522, 3.047, 20.186], [1.87, 1.096, 20.158], [1.875, 6.464, 20.193], [-0.475, 4.65, 20.446], [3.156, 4.736, 21.068], [-0.576, 7.423, 21.136], [-2.93, 5.608, 20.926]]}}, {"contact_face": "(101)", "contact_strains_percent": [-0.2, -2.0], "area_angstrom2": 53.8, "formula": "C144Co12Ga36O24", "electron_barrier_eV": 3.15, "hole_barrier_eV": 2.14, "interface_energy_J_per_m2": 0.34, "rough_electron_barriers_at_the_semiconductors_upper_and_lower_faces_from_the_field_in_its_middle_eV": [2.61, 3.7], "k_mesh": [4, 4, 1], "largest_force_eV_per_angstrom": 0.304, "relaxation_settled": true, "thickest_mixed_layer_angstrom": 0.0, "contact_atoms": 48, "contact_atoms_over_3.6_angstrom_from_the_semiconductors": 38, "structure_from_the_learned_potential": {"lattice_angstrom": [[5.035, 3.561, 0.0], [-5.035, 7.121, 0.0], [2.456, -3.664, 31.96]], "species": ["Ga", "Ga", "Ga", "Ga", "Co", "Co", "Ga", "Ga", "O", "Ga", "Co", "Ga", "Co", "Ga", "Ga", "O", "O", "O", "O", "O", "O", "O", "O", "O", "O", "O", "C", "C", "C", "C", "C", "C", "C", "C", "C", "C", "C", "C", "C", "C", "C", "C", "C", "C", "C", "C", "C", "C", "C", "C", "C", "C", "C", "C", "C", "C", "C", "C", "C", "C", "C", "C", "C", "C", "C", "C", "C", "C", "C", "C", "C", "C", "C", "C", "C", "C", "C", "C", "C", "C", "C", "C", "C", "C", "C", "C", "C", "C", "C", "C", "C", "C", "C", "C", "C", "C", "C", "C", "C", "C", "C", "C", "C", "C", "C", "C", "C", "C", "C", "C", "C", "C", "C", "C", "C", "C", "C", "C", "C", "C", "C", "C", "C", "C", "C", "C", "C", "C", "C", "C", "C", "C", "C", "C", "C", "C", "C", "C", "C", "C", "C", "C", "C", "C", "C", "C", "C", "C", "C", "C", "C", "C", "C", "C", "C", "C", "C", "C", "C", "C", "C", "C", "C", "C", "C", "C", "C", "C", "C", "C", "O", "O", "O", "O", "O", "O", "O", "O", "O", "O", "O", "O", "Ga", "Ga", "Ga", "Ga", "Ga", "Ga", "Co", "Co", "Ga", "Ga", "Ga", "Ga", "Ga", "Ga", "Co", "Co", "Ga", "Ga", "Ga", "Ga", "Ga", "Ga", "Co", "Co", "Ga", "Ga", "Ga", "Ga", "Ga", "Ga", "Co", "Co", "Ga", "Ga"], "cartesian_positions_angstrom": [[0.427, 1.65, -12.68], [0.754, 7.128, -12.71], [-3.915, 6.261, -12.219], [2.995, 5.676, -11.898], [-2.939, 8.181, -11.306], [0.713, 5.446, -11.202], [1.766, 3.378, -11.158], [-1.381, 6.455, -11.067], [0.502, 8.922, -10.626], [-1.288, 9.426, -10.048], [-3.199, 6.163, -9.559], [1.167, 7.085, -9.528], [3.061, 4.779, -9.666], [0.486, 1.302, -9.535], [-0.25, 4.561, -9.293], [-0.046, 2.81, -8.505], [2.501, 6.28, -8.468], [-0.029, 6.51, -8.235], [-2.255, 6.752, -8.186], [1.194, 8.574, -8.287], [-1.238, 8.759, -8.351], [4.024, 4.358, -8.01], [2.112, 3.395, -8.03], [1.158, 4.448, -7.863], [1.283, 0.935, -7.868], [-1.403, 4.53, -7.898], [-0.023, 2.595, -7.014], [0.012, 6.144, -6.93], [2.549, 6.066, -7.044], [-3.791, 5.463, -6.989], [-1.254, 9.126, -7.071], [-2.481, 6.24, -6.926], [3.83, 5.234, -6.936], [-1.274, 5.3, -6.829], [1.297, 5.286, -6.787], [2.437, 2.707, -6.821], [1.233, 1.757, -6.824], [0.011, 9.803, -6.724], [0.001, 7.134, -5.734], [-0.016, 3.56, -5.706], [-2.514, 3.553, -5.751], [1.256, 7.998, -5.744], [-2.507, 7.152, -5.69], [-1.259, 8.027, -5.722], [1.25, 4.436, -5.584], [2.505, 3.577, -5.607], [3.778, 4.443, -5.632], [-1.268, 4.422, -5.631], [0.004, 0.026, -5.608], [-3.774, 8.02, -5.594], [-2.515, 6.227, -4.416], [2.508, 6.226, -4.434], [-3.772, 5.329, -4.431], [-0.006, 6.238, -4.416], [-0.005, 2.668, -4.419], [1.246, 5.346, -4.383], [-1.262, 5.335, -4.394], [-1.26, 8.901, -4.419], [2.515, 2.667, -4.386], [3.774, 5.345, -4.407], [1.256, 1.782, -4.375], [0.001, 9.781, -4.378], [-2.518, 7.121, -3.147], [1.259, 8.011, -3.147], [2.518, 3.561, -3.147], [-3.777, 8.011, -3.147], [0.0, 3.561, -3.147], [3.777, 4.451, -3.147], [0.0, 7.121, -3.147], [-1.259, 4.451, -3.147], [0.0, 0.0, -3.147], [-1.259, 8.011, -3.147], [-2.518, 3.561, -3.147], [1.259, 4.451, -3.147], [-1.259, 8.902, -1.888], [-2.518, 6.231, -1.888], [3.777, 5.341, -1.888], [2.518, 2.67, -1.888], [1.259, 5.341, -1.888], [0.0, 2.67, -1.888], [-3.777, 5.341, -1.888], [0.0, 6.231, -1.888], [1.259, 1.78, -1.888], [0.0, 9.792, -1.888], [-1.259, 5.341, -1.888], [2.518, 6.231, -1.888], [0.0, 0.0, -0.629], [-1.259, 8.011, -0.629], [0.0, 3.561, -0.629], [3.777, 4.451, -0.629], [-2.518, 3.561, -0.629], [1.259, 4.451, -0.629], [-2.518, 7.121, -0.629], [1.259, 8.011, -0.629], [2.518, 3.561, -0.629], [1.259, 0.89, -0.629], [0.0, 7.121, -0.629], [-1.259, 4.451, -0.629], [1.259, 1.78, 0.629], [0.0, 9.792, 0.629], [1.259, 5.341, 0.629], [0.0, 2.67, 0.629], [-1.259, 5.341, 0.629], [2.518, 6.231, 0.629], [-1.259, 8.902, 0.629], [-2.518, 6.231, 0.629], [-1.259, 1.78, 0.629], [2.518, 2.67, 0.629], [-3.777, 5.341, 0.629], [0.0, 6.231, 0.629], [2.518, 3.561, 1.888], [1.259, 0.89, 1.888], [-2.518, 3.561, 1.888], [1.259, 4.451, 1.888], [0.0, 7.121, 1.888], [-1.259, 4.451, 1.888], [0.0, 0.0, 1.888], [-1.259, 8.011, 1.888], [0.0, 3.561, 1.888], [3.777, 4.451, 1.888], [-2.518, 7.121, 1.888], [1.259, 8.011, 1.888], [-1.259, 1.78, 3.147], [2.518, 2.67, 3.147], [-1.259, 5.341, 3.147], [2.518, 6.231, 3.147], [-3.777, 5.341, 3.147], [0.0, 6.231, 3.147], [1.259, 1.78, 3.147], [0.0, 9.792, 3.147], [1.259, 5.341, 3.147], [0.0, 2.67, 3.147], [-1.259, 8.902, 3.147], [-2.518, 6.231, 3.147], [-0.006, 0.007, 4.371], [1.267, 8.005, 4.372], [3.768, 4.461, 4.373], [-3.774, 8.01, 4.394], [2.516, 3.569, 4.407], [0.004, 3.569, 4.409], [0.004, 7.107, 4.417], [1.264, 4.459, 4.417], [-1.251, 8.002, 4.413], [-1.262, 4.448, 4.425], [-2.519, 3.559, 4.432], [-2.508, 7.127, 4.43], [-3.777, 5.353, 5.575], [0.004, 9.791, 5.589], [1.261, 1.806, 5.634], [-1.26, 1.775, 5.617], [2.52, 2.656, 5.673], [0.001, 2.659, 5.652], [-1.264, 8.924, 5.671], [1.27, 5.343, 5.699], [-0.005, 6.18, 5.709], [-1.263, 5.32, 5.73], [-2.528, 6.224, 5.726], [2.507, 6.217, 5.723], [-4.996, 7.145, 6.761], [1.198, 8.051, 6.752], [1.215, 0.933, 6.829], [3.777, 4.417, 6.809], [-0.008, 7.166, 6.846], [2.561, 3.532, 6.924], [-1.259, 7.993, 6.881], [0.055, 3.534, 6.879], [1.285, 4.408, 6.912], [-1.237, 4.39, 7.005], [-2.564, 3.638, 7.048], [-2.564, 7.231, 7.048], [1.132, 8.94, 7.814], [0.138, 10.009, 7.948], [3.732, 5.221, 7.842], [-1.166, 5.031, 8.234], [0.952, 1.583, 8.132], [2.774, 3.033, 8.271], [0.377, 2.899, 8.154], [1.207, 5.032, 8.174], [-0.906, 8.254, 8.259], [-0.12, 7.009, 8.293], [2.304, 6.93, 8.417], [-2.647, 6.949, 8.467], [2.783, 4.77, 9.251], [-2.813, 5.063, 9.341], [-2.4, 8.523, 9.553], [0.019, 4.461, 9.577], [-1.217, 2.339, 11.017], [0.392, 8.799, 10.944], [-0.196, 4.267, 11.804], [-1.776, 8.516, 11.787], [1.241, 2.438, 12.106], [-0.524, 6.543, 12.024], [1.835, 5.098, 12.51], [-3.197, 6.822, 12.468], [-2.414, 4.201, 12.806], [4.084, 3.433, 12.769], [0.485, 8.619, 13.318], [-1.05, 2.169, 13.315], [-0.137, 4.138, 14.294], [-1.663, 8.392, 14.321], [0.57, 6.828, 14.746], [0.601, 1.454, 14.74], [-3.794, 5.974, 15.319], [2.808, 5.298, 15.257], [2.201, 0.871, 16.336], [0.619, 5.102, 16.306], [-1.497, 6.042, 16.669], [2.008, 3.168, 16.643], [-0.767, 8.681, 17.159], [-0.764, 3.362, 16.963], [1.51, 7.099, 17.374], [0.034, 0.699, 17.364], [2.943, 5.165, 17.71], [-3.701, 5.854, 17.789], [-2.778, 7.809, 18.88], [0.789, 4.914, 18.764]]}, "structure_relaxed_in_r2scan": {"lattice_angstrom": [[5.035, 3.561, 0.0], [-5.035, 7.121, 0.0], [2.592, -3.682, 32.079]], "species": ["Ga", "Ga", "Ga", "Ga", "Co", "Co", "Ga", "Ga", "O", "Ga", "Co", "Ga", "Co", "Ga", "Ga", "O", "O", "O", "O", "O", "O", "O", "O", "O", "O", "O", "C", "C", "C", "C", "C", "C", "C", "C", "C", "C", "C", "C", "C", "C", "C", "C", "C", "C", "C", "C", "C", "C", "C", "C", "C", "C", "C", "C", "C", "C", "C", "C", "C", "C", "C", "C", "C", "C", "C", "C", "C", "C", "C", "C", "C", "C", "C", "C", "C", "C", "C", "C", "C", "C", "C", "C", "C", "C", "C", "C", "C", "C", "C", "C", "C", "C", "C", "C", "C", "C", "C", "C", "C", "C", "C", "C", "C", "C", "C", "C", "C", "C", "C", "C", "C", "C", "C", "C", "C", "C", "C", "C", "C", "C", "C", "C", "C", "C", "C", "C", "C", "C", "C", "C", "C", "C", "C", "C", "C", "C", "C", "C", "C", "C", "C", "C", "C", "C", "C", "C", "C", "C", "C", "C", "C", "C", "C", "C", "C", "C", "C", "C", "C", "C", "C", "C", "C", "C", "C", "C", "C", "C", "C", "C", "O", "O", "O", "O", "O", "O", "O", "O", "O", "O", "O", "O", "Ga", "Ga", "Ga", "Ga", "Ga", "Ga", "Co", "Co", "Ga", "Ga", "Ga", "Ga", "Ga", "Ga", "Co", "Co", "Ga", "Ga", "Ga", "Ga", "Ga", "Ga", "Co", "Co", "Ga", "Ga", "Ga", "Ga", "Ga", "Ga", "Co", "Co", "Ga", "Ga"], "cartesian_positions_angstrom": [[-0.209, 1.555, -12.175], [0.339, 7.201, -12.744], [-4.117, 6.312, -12.26], [2.494, 5.779, -12.289], [-3.089, 8.191, -11.334], [0.46, 5.446, -11.298], [1.645, 3.37, -11.309], [-1.507, 6.577, -11.0], [0.429, 8.955, -10.619], [-1.424, 9.438, -9.988], [-3.277, 6.129, -9.527], [1.166, 6.964, -9.536], [3.088, 4.864, -10.237], [0.338, 1.133, -9.499], [-0.32, 4.449, -9.356], [-0.109, 2.701, -8.475], [2.541, 6.145, -8.523], [-0.072, 6.48, -8.267], [-2.309, 6.76, -8.199], [1.22, 8.501, -8.266], [-1.138, 8.73, -8.313], [4.423, 3.976, -7.686], [2.293, 3.558, -8.003], [1.124, 4.361, -7.872], [1.53, 1.144, -8.021], [-1.412, 4.503, -7.908], [-0.018, 2.532, -7.003], [0.006, 6.135, -6.959], [2.585, 5.952, -7.138], [-3.815, 5.482, -7.009], [-1.284, 9.078, -7.01], [-2.512, 6.24, -6.931], [3.9, 5.132, -6.84], [-1.282, 5.288, -6.859], [1.285, 5.253, -6.834], [2.452, 2.742, -6.814], [1.294, 1.793, -6.867], [-0.115, 9.988, -6.818], [0.0, 7.139, -5.758], [-0.021, 3.546, -5.704], [-2.512, 3.537, -5.765], [1.243, 8.019, -5.772], [-2.505, 7.15, -5.699], [-1.26, 8.03, -5.754], [1.248, 4.432, -5.598], [2.51, 3.578, -5.581], [3.784, 4.438, -5.544], [-1.277, 4.416, -5.653], [0.004, 0.02, -5.548], [-3.765, 8.015, -5.623], [-2.51, 6.23, -4.428], [2.502, 6.236, -4.436], [-3.765, 5.329, -4.434], [-0.01, 6.24, -4.434], [-0.007, 2.664, -4.416], [1.241, 5.348, -4.393], [-1.265, 5.332, -4.408], [-1.251, 8.894, -4.427], [2.521, 2.659, -4.379], [3.765, 5.357, -4.376], [1.263, 1.781, -4.388], [0.014, 9.772, -4.378], [-2.518, 7.121, -3.147], [1.259, 8.011, -3.147], [2.518, 3.561, -3.147], [-3.777, 8.011, -3.147], [0.0, 3.561, -3.147], [3.777, 4.451, -3.147], [0.0, 7.121, -3.147], [-1.259, 4.451, -3.147], [0.0, 0.0, -3.147], [-1.259, 8.011, -3.147], [-2.518, 3.561, -3.147], [1.259, 4.451, -3.147], [-1.259, 8.902, -1.888], [-2.518, 6.231, -1.888], [3.777, 5.341, -1.888], [2.518, 2.67, -1.888], [1.259, 5.341, -1.888], [0.0, 2.67, -1.888], [-3.777, 5.341, -1.888], [0.0, 6.231, -1.888], [1.259, 1.78, -1.888], [0.0, 9.792, -1.888], [-1.259, 5.341, -1.888], [2.518, 6.231, -1.888], [0.0, 0.0, -0.629], [-1.259, 8.011, -0.629], [0.0, 3.561, -0.629], [3.777, 4.451, -0.629], [-2.518, 3.561, -0.629], [1.259, 4.451, -0.629], [-2.518, 7.121, -0.629], [1.259, 8.011, -0.629], [2.518, 3.561, -0.629], [1.259, 0.89, -0.629], [0.0, 7.121, -0.629], [-1.259, 4.451, -0.629], [1.259, 1.78, 0.629], [0.0, 9.792, 0.629], [1.259, 5.341, 0.629], [0.0, 2.67, 0.629], [-1.259, 5.341, 0.629], [2.518, 6.231, 0.629], [-1.259, 8.902, 0.629], [-2.518, 6.231, 0.629], [-1.259, 1.78, 0.629], [2.518, 2.67, 0.629], [-3.777, 5.341, 0.629], [0.0, 6.231, 0.629], [2.518, 3.561, 1.888], [1.259, 0.89, 1.888], [-2.518, 3.561, 1.888], [1.259, 4.451, 1.888], [0.0, 7.121, 1.888], [-1.259, 4.451, 1.888], [0.0, 0.0, 1.888], [-1.259, 8.011, 1.888], [0.0, 3.561, 1.888], [3.777, 4.451, 1.888], [-2.518, 7.121, 1.888], [1.259, 8.011, 1.888], [-1.259, 1.78, 3.147], [2.518, 2.67, 3.147], [-1.259, 5.341, 3.147], [2.518, 6.231, 3.147], [-3.777, 5.341, 3.147], [0.0, 6.231, 3.147], [1.259, 1.78, 3.147], [0.0, 9.792, 3.147], [1.259, 5.341, 3.147], [0.0, 2.67, 3.147], [-1.259, 8.902, 3.147], [-2.518, 6.231, 3.147], [-0.005, 0.011, 4.37], [1.266, 8.012, 4.382], [3.769, 4.458, 4.37], [-3.773, 8.013, 4.401], [2.518, 3.565, 4.406], [-0.0, 3.57, 4.41], [0.002, 7.113, 4.42], [1.263, 4.454, 4.414], [-1.256, 8.007, 4.424], [-1.264, 4.451, 4.427], [-2.522, 3.564, 4.432], [-2.511, 7.127, 4.44], [-3.781, 5.359, 5.588], [0.003, 9.804, 5.593], [1.262, 1.808, 5.639], [-1.264, 1.774, 5.601], [2.521, 2.663, 5.676], [-0.005, 2.654, 5.644], [-1.261, 8.933, 5.675], [1.272, 5.334, 5.692], [0.005, 6.184, 5.712], [-1.26, 5.328, 5.723], [-2.523, 6.229, 5.734], [2.504, 6.22, 5.725], [-4.996, 7.149, 6.778], [1.198, 8.052, 6.776], [1.205, 0.956, 6.852], [3.764, 4.433, 6.794], [-0.012, 7.161, 6.855], [2.563, 3.538, 6.928], [-1.248, 7.997, 6.888], [0.05, 3.525, 6.876], [1.273, 4.405, 6.902], [-1.245, 4.392, 6.988], [-2.565, 3.623, 7.046], [-2.568, 7.251, 7.074], [1.168, 8.937, 7.82], [0.098, 10.032, 7.947], [3.723, 5.25, 7.803], [-1.21, 5.06, 8.182], [0.927, 1.589, 8.147], [2.779, 3.063, 8.253], [0.351, 2.909, 8.145], [1.175, 5.043, 8.134], [-0.878, 8.256, 8.278], [-0.137, 6.993, 8.306], [2.322, 6.924, 8.427], [-2.651, 6.994, 8.477], [2.746, 4.941, 9.245], [-2.828, 5.058, 9.409], [-2.386, 8.572, 9.592], [-0.045, 4.556, 9.608], [-1.17, 2.32, 11.083], [0.331, 8.919, 10.983], [-0.24, 4.359, 11.832], [-1.829, 8.58, 11.824], [1.224, 2.552, 12.192], [-0.557, 6.634, 12.109], [1.778, 5.183, 12.621], [-3.234, 6.895, 12.554], [-2.449, 4.237, 12.807], [4.044, 3.487, 12.809], [0.465, 8.663, 13.353], [-1.089, 2.23, 13.377], [-0.25, 4.218, 14.363], [-1.689, 8.488, 14.36], [0.526, 6.862, 14.805], [0.588, 1.468, 14.756], [-3.706, 5.977, 15.33], [2.776, 5.293, 15.312], [2.181, 0.877, 16.378], [0.589, 5.129, 16.379], [-1.529, 6.003, 16.9], [2.001, 3.18, 16.687], [-0.762, 8.63, 17.131], [-0.741, 3.361, 17.056], [1.592, 7.142, 17.392], [-0.032, 0.653, 17.355], [2.934, 5.182, 17.767], [-3.733, 5.858, 17.816], [-2.824, 7.762, 18.928], [0.684, 5.024, 18.836]]}}], "notes_on_the_results": {"notes": ["in cells 1 and 2 some or most of the terminating atoms have left the carbon, so the face is no longer as it's named", "the search could add or remove atoms at the chemical potentials given, as if from a reservoir, and the interface energy includes what that gained; had the two crystals been their only source, with pure elements left over, the same cells would give 0.18 J/m², or less if those elements reacted in turn"]}, "run_times": ["structure search with the learned potential PET-MAD, 2 runs (216 to 256 atoms): 1,467 to 1,933 s each on 16 vCPUs (AMD EPYC).", "r²SCAN relaxation in our DFT code, 2 runs (216 to 256 atoms): 594 to 645 s each on 16 vCPUs (Intel Xeon).", "r²SCAN single point in our DFT code, 2 runs (216 to 256 atoms): 633 to 2,308 s each on 16 vCPUs (AMD EPYC)."]}